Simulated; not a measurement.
{"material": "amorphous SiO₂/largely crystalline HfO₂ with an oxide layer of 75% Sn and 25% Ca", "family": "dipole layers between amorphous silica and largely crystalline hafnia", "design": {"dopant": "Ca", "codopant": "Sn", "share": 75}, "added_cations_1e14_per_cm2": {"Ca": 1.81, "Sn": 5.44}, "method": "Learned potentials made this structure. NEP89 quenched the two films, and PET-MAD relaxed them, and then, with every mass set to 25 u, melted the middle of the stack at 5000 K, held it at 3200 K for 4.5 ps, cooled it to 1400 K in 9 ps and then to 100 K, and relaxed it. r²SCAN at 500 eV (PAW, Γ point, dipole correction) then relaxed it for up to 12 steps, towards 0.12 eV/Å. Atoms tagged 0 stayed where the potentials put them, and those tagged 2 moved as one body. The undoped stacks' and crystalline oxides' values were calculated beforehand in the DFT code, with the same PAW files. A threshold shift is the vacuum step of a blank, which is the same stack with a layer of HfO₂, less this stack's.", "check_against_measurements": "This method missed its check: for six elements, differences between mean shifts were 0.32 V off, where 0.25 was allowed and predicting no change gives 0.44. That supports a large change's direction, and not its size. The other quantities are unchecked. No measured shift was compared for Ca. No measured shift was compared for Sn.", "limits": "There is no silicon channel, gate metal or fixed charge, and the layer was put at the interface by hand. The potentials have no explicit long-range electrostatics. PET-MAD's energies favour large dipoles more than r²SCAN's do, so it probably exaggerates differences between layers. The slab's free faces can set its gap. The melt's height is fixed by an assumed volume for each oxide, which the added thickness mostly repeats.", "note": "This is one small glass. Its step scatters from glass to glass by 0.6 to 1.2 V, depending on the layer, so only the mean of many is a prediction. A state's shares are as the DFT code divides it among the atoms, and another division would give other shares.", "zero_of_the_shifts": "The blank only adds HfO₂ to HfO₂, which should shift nothing, yet its vacuum step lies 0.26 ± 0.05 V from that of the stack with no layer, for an unknown cause. So the zero of these shifts is unsure by about that much, and those from the blank were mostly more negative than the measured ones. This layer's mean shift is negative from the blank and positive from the stack with no layer, so the calculation doesn't show which way it moves a threshold.", "threshold_shift_of_all_cells_V": {"mean": -0.205, "standard_error": 0.081, "cells": 120, "mean_from_the_stack_with_no_layer": 0.043}, "r2SCAN": {"vacuum_step_hafnia_less_silica_eV": -0.848, "slab_gap_eV": 2.232, "highest_filled_state_shares": {"Si": 0.0, "O": 0.96, "Hf": 0.02, "Sn": 0.02, "Ca": 0.0}, "lowest_empty_state_shares": {"Si": 0.02, "O": 0.55, "Hf": 0.02, "Sn": 0.41, "Ca": 0.01}, "threshold_shift_V": -0.545, "largest_force_left_eV_per_angstrom": 0.05, "dopants": {"Ca": {"effective_coordination_number": 5.07, "oxygen_bond_angstrom": 2.386, "share_of_its_oxygens_on_Si": 0.27, "share_of_its_oxygens_on_Hf": 0.64}, "Sn": {"effective_coordination_number": 4.74, "oxygen_bond_angstrom": 2.028, "share_of_its_oxygens_on_Si": 0.17, "share_of_its_oxygens_on_Hf": 0.71}}, "Si_O_Si_bridges": 46, "oxygens_on_one_Si": 4, "O_O_bonds": 0}, "structure_from_the_learned_potentials": {"cell_angstrom": [10.5, 10.5, 29.0], "elements": "Si O O O O O O O O O Si Si O Si O O O O O Si O O Si Si Si O O Si O O O O O Si Si Si Si O O O Si O Si O O Si O Si O O O O O O O Si Si O O Si O Si Si O O Si O O O O O Si Hf Hf O Hf Hf O O O Hf O Hf O O O O O O O O O O O Hf Hf O O O O O O O O O O O Hf O O O Hf O Hf Hf O Hf O O Hf O Hf Hf O O Hf O O Hf O O Hf Hf O Hf O O O Hf O Hf O O Hf Sn O Sn O O O Sn O Sn O O O O Sn O O Ca O Ca O Sn O", "tags": "0100100000001111101000011001101000111101010101101010101100100110000111101112121222122222222111221122211212211212121112121222111221112121111212211111111111111111111111", "positions_angstrom": [[1.001, 0.464, 6.261], [0.751, 9.107, 10.088], [0.733, 9.462, 5.634], [10.414, 1.648, 5.919], [2.864, 8.573, 11.451], [9.079, 9.995, 8.598], [3.467, 5.588, 7.473], [7.79, 6.24, 5.273], [2.524, 7.428, 5.648], [0.857, 7.606, 7.586], [3.625, 1.691, 6.724], [9.263, 5.832, 5.855], [9.529, 5.37, 11.873], [4.144, 9.445, 11.888], [5.773, 2.09, 12.452], [4.543, 4.42, 11.578], [7.253, 6.598, 11.658], [1.061, 4.887, 7.822], [8.723, 1.742, 12.418], [0.24, 6.236, 8.215], [2.949, 3.075, 7.211], [9.174, 3.035, 7.952], [0.988, 7.881, 5.983], [7.995, 5.196, 11.394], [1.845, 3.507, 11.041], [4.939, 6.402, 5.324], [7.831, 2.153, 5.895], [9.531, 1.998, 11.007], [0.278, 6.265, 9.813], [4.55, 7.909, 7.405], [4.974, 2.228, 9.956], [6.599, 3.22, 7.952], [0.977, 0.293, 7.866], [2.572, 4.368, 8.085], [7.331, 2.536, 12.898], [0.088, 10.26, 9.158], [0.406, 6.031, 11.405], [7.454, 8.98, 10.445], [10.41, 6.859, 5.263], [5.441, 8.459, 12.094], [3.802, 6.824, 6.44], [8.202, 2.319, 10.116], [9.294, 2.764, 6.329], [7.868, 4.774, 9.805], [5.089, 1.95, 6.057], [6.438, 7.819, 11.0], [2.518, 3.875, 9.617], [7.906, 3.385, 8.929], [0.282, 3.065, 11.093], [3.947, 0.714, 7.958], [3.843, 10.22, 13.291], [9.305, 6.053, 7.48], [10.349, 0.829, 10.33], [6.349, 5.993, 7.435], [1.694, 5.006, 11.788], [4.61, 2.809, 11.436], [7.565, 9.588, 8.928], [6.233, 4.165, 5.498], [0.6, 7.435, 12.121], [6.339, 5.727, 5.828], [6.504, 0.295, 8.703], [4.984, 0.729, 9.259], [1.278, 8.843, 11.638], [2.498, 0.951, 5.813], [7.126, 8.416, 7.909], [6.422, 2.822, 6.365], [9.533, 4.225, 5.603], [1.001, 9.905, 12.816], [5.621, 7.234, 9.721], [2.957, 2.522, 11.76], [4.524, 10.303, 10.515], [5.906, 7.376, 8.14], [3.601, 0.118, 18.146], [1.804, 2.841, 19.527], [7.46, 4.045, 12.381], [8.844, 7.066, 23.308], [5.376, 8.056, 19.657], [1.84, 8.32, 21.724], [3.571, 9.484, 20.002], [1.843, 0.345, 21.919], [3.593, 9.732, 22.208], [5.342, 8.32, 21.726], [7.196, 5.503, 18.391], [0.096, 5.916, 23.732], [3.592, 3.109, 23.679], [8.843, 5.593, 21.922], [0.093, 8.356, 23.681], [5.341, 3.069, 21.723], [7.089, 3.108, 23.678], [7.092, 8.358, 23.684], [3.594, 0.669, 23.732], [1.749, 1.555, 17.701], [3.512, 4.17, 20.051], [3.418, 10.418, 16.1], [3.593, 4.481, 22.208], [0.093, 9.73, 22.21], [5.263, 4.074, 18.118], [4.222, 2.685, 15.902], [0.093, 3.107, 23.677], [7.092, 0.668, 23.737], [1.843, 3.07, 21.723], [7.093, 9.484, 20.03], [8.838, 6.775, 17.968], [3.594, 5.918, 23.735], [3.564, 6.978, 19.978], [8.842, 8.32, 21.726], [5.345, 0.344, 21.918], [0.072, 0.195, 18.237], [1.98, 6.726, 17.998], [5.342, 5.595, 21.919], [8.782, 1.502, 17.641], [7.092, 9.731, 22.212], [3.492, 1.662, 19.634], [1.844, 7.065, 23.306], [5.321, 2.702, 19.573], [7.038, 10.439, 16.111], [6.992, 0.109, 18.264], [8.842, 0.344, 21.923], [5.353, 1.322, 18.019], [5.343, 1.816, 23.306], [7.192, 6.973, 19.919], [8.843, 1.816, 23.308], [5.342, 7.066, 23.308], [7.091, 5.919, 23.732], [0.007, 1.691, 19.636], [2.084, 6.478, 15.663], [7.014, 5.192, 16.417], [0.093, 0.668, 23.733], [1.844, 1.817, 23.306], [0.118, 6.969, 19.737], [0.072, 9.521, 20.049], [1.858, 8.125, 19.615], [7.091, 4.482, 22.208], [1.872, 4.092, 17.818], [0.094, 4.481, 22.207], [8.893, 9.421, 18.068], [0.26, 4.251, 20.028], [2.967, 6.782, 13.863], [8.865, 8.092, 19.63], [1.846, 5.595, 21.916], [0.07, 5.54, 18.236], [3.589, 8.359, 23.678], [8.842, 3.07, 21.724], [3.645, 5.562, 18.527], [3.568, 5.058, 13.264], [7.404, 2.205, 14.516], [2.237, 2.833, 16.044], [7.181, 1.651, 19.69], [5.275, 4.554, 14.067], [5.322, 9.341, 18.098], [8.813, 2.86, 19.626], [7.072, 4.179, 20.049], [5.301, 4.399, 16.003], [3.798, 5.682, 16.457], [5.395, 6.568, 18.304], [1.739, 9.507, 18.123], [2.158, 4.44, 14.751], [2.001, 10.136, 14.596], [0.215, 5.988, 16.236], [8.949, 4.234, 18.198], [9.673, 8.048, 16.111], [10.178, 10.412, 15.905], [5.148, 0.782, 14.962], [1.39, 8.373, 15.378], [8.596, 1.059, 15.693], [1.532, 1.586, 14.694]]}, "structure_after_r2SCAN": {"cell_angstrom": [10.5, 10.5, 29.0], "elements": "Si O O O O O O O O O Si Si O Si O O O O O Si O O Si Si Si O O Si O O O O O Si Si Si Si O O O Si O Si O O Si O Si O O O O O O O Si Si O O Si O Si Si O O Si O O O O O Si Hf Hf O Hf Hf O O O Hf O Hf O O O O O O O O O O O Hf Hf O O O O O O O O O O O Hf O O O Hf O Hf Hf O Hf O O Hf O Hf Hf O O Hf O O Hf O O Hf Hf O Hf O O O Hf O Hf O O Hf Sn O Sn O O O Sn O Sn O O O O Sn O O Ca O Ca O Sn O", "tags": "0100100000001111101000011001101000111101010101101010101100100110000111101112121222122222222111221122211212211212121112121222111221112121111212211111111111111111111111", "positions_angstrom": [[1.001, 0.464, 6.261], [0.715, 9.103, 10.026], [0.733, 9.462, 5.634], [10.414, 1.648, 5.919], [2.872, 8.608, 11.294], [9.079, 9.995, 8.598], [3.467, 5.588, 7.473], [7.79, 6.24, 5.273], [2.524, 7.428, 5.648], [0.857, 7.606, 7.586], [3.625, 1.691, 6.724], [9.263, 5.832, 5.855], [9.585, 5.427, 11.862], [4.159, 9.433, 11.796], [5.798, 2.18, 12.389], [4.61, 4.475, 11.321], [7.337, 6.654, 11.612], [1.061, 4.887, 7.822], [8.739, 1.738, 12.417], [0.24, 6.236, 8.215], [2.949, 3.075, 7.211], [9.174, 3.035, 7.952], [0.988, 7.881, 5.983], [8.077, 5.266, 11.31], [1.858, 3.543, 11.049], [4.939, 6.402, 5.324], [7.831, 2.153, 5.895], [9.565, 2.019, 11.005], [0.255, 6.326, 9.798], [4.55, 7.909, 7.405], [4.983, 2.213, 9.905], [6.599, 3.22, 7.952], [0.977, 0.293, 7.866], [2.572, 4.368, 8.085], [7.354, 2.632, 12.801], [0.079, 10.278, 9.135], [0.448, 6.099, 11.379], [7.457, 9.015, 10.449], [10.41, 6.859, 5.263], [5.435, 8.436, 12.068], [3.802, 6.824, 6.44], [8.211, 2.343, 10.136], [9.294, 2.764, 6.329], [7.94, 4.814, 9.735], [5.089, 1.95, 6.057], [6.459, 7.837, 10.983], [2.499, 3.831, 9.594], [7.906, 3.385, 8.929], [0.302, 3.088, 11.155], [3.947, 0.714, 7.958], [3.872, 10.32, 13.11], [9.305, 6.053, 7.48], [10.376, 0.888, 10.27], [6.349, 5.993, 7.435], [1.741, 5.088, 11.679], [4.629, 2.862, 11.346], [7.565, 9.588, 8.928], [6.233, 4.165, 5.498], [0.629, 7.508, 12.098], [6.339, 5.727, 5.828], [6.504, 0.295, 8.703], [4.996, 0.722, 9.226], [1.303, 8.898, 11.548], [2.498, 0.951, 5.813], [7.126, 8.416, 7.909], [6.422, 2.822, 6.365], [9.533, 4.225, 5.603], [1.04, 10.055, 12.621], [5.639, 7.23, 9.719], [3.011, 2.602, 11.757], [4.585, 10.256, 10.439], [5.906, 7.376, 8.14], [3.844, 0.361, 17.78], [2.058, 3.094, 19.104], [7.535, 4.083, 12.222], [9.106, 7.304, 22.855], [5.633, 8.28, 19.212], [2.102, 8.559, 21.27], [3.835, 9.712, 19.575], [2.105, 0.584, 21.465], [3.854, 9.971, 21.754], [5.604, 8.559, 21.272], [7.457, 5.736, 17.95], [0.358, 6.155, 23.278], [3.854, 3.348, 23.226], [9.105, 5.832, 21.469], [0.355, 8.594, 23.227], [5.603, 3.308, 21.269], [7.351, 3.347, 23.225], [7.354, 8.597, 23.23], [3.856, 0.908, 23.279], [1.98, 1.815, 17.32], [3.783, 4.405, 19.598], [3.561, 10.708, 15.767], [3.855, 4.72, 21.754], [0.355, 9.969, 21.757], [5.514, 4.292, 17.657], [4.466, 2.952, 15.382], [0.355, 3.346, 23.223], [7.354, 0.907, 23.284], [2.105, 3.309, 21.269], [7.35, 9.707, 19.572], [9.093, 6.995, 17.536], [3.855, 6.157, 23.281], [3.823, 7.212, 19.525], [9.104, 8.559, 21.272], [5.607, 0.583, 21.465], [0.326, 0.428, 17.841], [2.228, 6.958, 17.565], [5.604, 5.834, 21.466], [9.024, 1.723, 17.218], [7.354, 9.97, 21.759], [3.757, 1.903, 19.213], [2.106, 7.304, 22.852], [5.575, 2.936, 19.123], [7.358, 10.547, 15.682], [7.237, 0.319, 17.819], [9.104, 0.583, 21.47], [5.61, 1.555, 17.541], [5.605, 2.055, 22.853], [7.451, 7.197, 19.481], [9.104, 2.055, 22.854], [5.604, 7.305, 22.855], [7.353, 6.158, 23.279], [0.24, 1.942, 19.226], [2.29, 6.724, 15.313], [7.3, 5.43, 15.985], [0.355, 0.907, 23.28], [2.106, 2.056, 22.852], [0.37, 7.21, 19.303], [0.316, 9.76, 19.614], [2.111, 8.35, 19.181], [7.353, 4.72, 21.754], [2.144, 4.335, 17.383], [0.356, 4.72, 21.753], [9.158, 9.647, 17.631], [0.56, 4.51, 19.58], [3.152, 7.055, 13.499], [9.116, 8.325, 19.191], [2.107, 5.834, 21.462], [0.316, 5.773, 17.82], [3.851, 8.598, 23.224], [9.104, 3.309, 21.27], [3.91, 5.796, 18.081], [3.766, 5.321, 12.965], [7.452, 2.466, 14.423], [2.492, 3.08, 15.65], [7.42, 1.862, 19.252], [5.543, 5.011, 13.678], [5.561, 9.573, 17.653], [9.039, 3.062, 19.185], [7.31, 4.392, 19.589], [5.582, 4.643, 15.573], [4.054, 5.914, 16.022], [5.66, 6.796, 17.862], [1.992, 9.754, 17.728], [2.371, 4.676, 14.374], [2.071, 10.404, 14.362], [0.434, 6.186, 15.816], [9.214, 4.448, 17.789], [9.822, 8.235, 15.666], [10.463, 10.638, 15.501], [5.348, 0.907, 14.699], [1.564, 8.591, 15.078], [8.852, 1.258, 15.284], [1.678, 1.872, 14.344]]}, "run_times": ["melt and quench of 2 cells with the learned potential PET-MAD, 64 runs (166 atoms): 2,030 to 5,473 s each on 4 vCPUs (AMD EPYC, Intel Xeon).", "r²SCAN relaxation, 126 runs (166 atoms): 122 to 878 s each on 16 vCPUs (AMD EPYC, Intel Xeon).", "HSE06 single point, 4 runs (166 atoms): 543 to 712 s each on 16 vCPUs (AMD EPYC, Intel Xeon)."]}